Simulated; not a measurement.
{"formula": "SbO2F", "space_group": "Pnna", "property": "relaxed structure and formation energy", "method": {"name": "r²SCAN", "program": "dft", "known_error": "On oxides and halides in our tests, it missed measured formation enthalpies by 0.07 eV per atom and volumes by 1% on average. Its competing phases and elements may have used any of our builds. Put on one zero, their energies agreed within 0.13 meV per atom in nine of ten, but about one magnetic run in fifty ended in another state."}, "notes": ["A learned potential took the relaxation's first steps, and DFT finished it. No distortion of lower symmetry was looked for, except any that an order of spins or orbitals brings, so the crystal may be unstable against one.", "The values with spin–orbit coupling rest on a further run, with no atom moved. All the others leave it out.", "The hull is built from a list of measured and predicted phases of these elements, in the same method. Most of those were relaxed by a learned potential and then loosely by DFT, which in a few left the potential's cell as it was.", "The formation energy is relative to rhombohedral Sb, O₂ molecules and F₂ molecules.", "The gap in r²SCAN is typically 20 to 30% too narrow, by our tests."], "values": {"formation_energy_eV_per_atom": -1.597, "energy_above_hull_meV_per_atom": 132, "cohesive_energy_eV_per_atom": 3.87, "band_gap_eV": 2.43, "gap_is_direct": false, "least_direct_gap_eV": 2.67, "density_g_per_cm3": 5.1, "volume_Å3_per_atom": 14.06, "magnetic_order": "none", "formation_energy_with_spin_orbit_eV_per_atom": -1.587, "band_gap_with_spin_orbit_eV": 2.44, "least_direct_gap_with_spin_orbit_eV": 2.67, "dimensions_of_bonding": 3, "is_polar": false, "nearest_neighbours_Å": {"Sb–O": 1.94, "Sb–F": 2.09}, "neighbours": {"Sb": "4 O (2 at 1.94 and 2 at 1.97 Å) and 2 F at 2.09 Å", "O": "2 Sb at 1.94 and 1.97 Å (98° apart)", "F": "2 Sb at 2.09 Å (144° apart)"}, "shortest_distances_of_other_pairs_Å": {"Sb–Sb": 2.95}, "lowest_mixture_of_other_formulas": [{"formula": "Sb2O5", "space_group": "C2/c", "share_of_atoms": 0.583, "formation_energy_eV_per_atom": -1.415}, {"formula": "SbOF3", "space_group": "P2_12_12_1", "share_of_atoms": 0.417, "formation_energy_eV_per_atom": -2.127, "structure_is_by_analogy": true}], "energy_above_that_mixture_meV_per_atom": 115}, "structure": {"cell": {"a": 5.43, "b": 4.819, "c": 8.6}, "sites": [["Sb", "4c", 0.25, 0, 0.0664], ["O", "8e", 0.0473, 0.2205, 0.9224], ["F", "4d", 0.1326, 0.25, 0.25]], "relaxed_in": "r²SCAN", "before_relaxation": {"source": "a calculated one from the Alexandria database", "space_group": "Pnna", "cell": {"a": 5.497, "b": 4.959, "c": 8.707}, "sites": [["Sb", "4c", 0.25, 0, 0.0665], ["O", "8e", 0.0477, 0.2184, 0.9222], ["F", "4d", 0.1339, 0.25, 0.25]]}}, "notes_on_the_results": {"notes": ["Through its 4 O and 2 F, Sb shares edges with 2 Sb, and corners with 2 Sb (Sb–F–Sb 144°).", "The crystal lies 132 meV per atom above another structure of this formula, one from our own calculations in space group P2_1/c, whose strongest bonds, judged by their lengths, form layers. That structure has a formation energy of −1.728 eV per atom and 12.5 Å³ per atom, and is listed with 16 atoms in its primitive cell. On its own mesh of k-points, that structure's gap is 2.1 eV in r²SCAN.", "No moments survive from a start with parallel spins.", "The band gap is indirect, from a point near k = (0, 0.43, 0) to Γ. The least direct gap lies at Γ. Here k is in the reciprocal axes of the conventional cell."]}, "run_times": {"relaxation_and_ground_state": ["The learned potential PET-MAD, first guess at the structure, which DFT may not use (16 atoms): 13 s on 4 vCPUs (AMD EPYC).", "r²SCAN single point, 3 runs (16 atoms): from 12 s (36 k-points) to 24 s (48 k-points, spin-polarised) on 4 vCPUs (Intel Xeon), summing to 58 s.", "r²SCAN relaxation (16 atoms, 48 k-points, 6 steps): 23 s on 4 vCPUs (Intel Xeon).", "r²SCAN single point with band energies (16 atoms, 48 k-points, bands at 69 k-points): 11 s on 16 vCPUs (Intel Xeon).", "r²SCAN single point with band energies (16 atoms, 48 k-points, bands at 12 k-points): 20 s on 4 vCPUs (Intel Xeon).", "r²SCAN+SOC single point with band energies (16 atoms, 36 k-points, bands at 15 k-points): 14 s on 16 vCPUs (Intel Xeon).", "Together these used 14 vCPU-minutes."]}}